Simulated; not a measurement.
{"formula": "Sr2Pt4ZnSn3", "space_group": "P-4m2", "property": "Bader charges", "method": {"name": "r²SCAN, with Bader's analysis of the density", "program": "our DFT code", "known_error": "In our tests on over 100 crystals, our DFT code's and VASP's mean charges of an element differed by 0.01 e in the median, and by about 0.3 e at most, in perchlorates, where our DFT code's match a calculation with all the electrons."}, "notes": ["Sites are numbered by element in the order of the structure's list, and are given only where an element's atoms differ by 0.05 e or more.", "A Bader charge is not an oxidation state: in a salt it's usually smaller, and in an alloy it also counts how the atoms share the space.", "Our own script averages the atoms' charges, and gives any maximum of the density on a bond between two like atoms of a non-metal or metalloid to those atoms.", "Electrons between the atoms, as in an electride, count as an atom's unless the density has a maximum there.", "The values leave out spin–orbit coupling."], "values": {"mean_charges_e": {"Sr": 1.46, "Pt": -1.23, "Zn": 0.38, "Sn": 0.55}, "charges_of_unlike_sites_e": {"Pt1": -1.07, "Pt2": -1.08, "Pt3": -1.39, "Sn1": 0.47, "Sn2": 0.58}, "mean_basin_volumes_Å3": {"Sr": 19.0, "Pt": 27.2, "Zn": 15.6, "Sn": 20.8}}, "structure": {"cell": {"a": 4.643, "c": 10.419}, "sites": [["Sr", "2g", 0, 0.5, 0.2498], ["Pt", "1a", 0, 0, 0], ["Pt", "1b", 0.5, 0.5, 0], ["Pt", "2g", 0, 0.5, 0.6207], ["Zn", "1c", 0.5, 0.5, 0.5], ["Sn", "1d", 0, 0, 0.5], ["Sn", "2g", 0, 0.5, 0.8733]], "relaxed_in": "r²SCAN", "starting_structure": "a calculated one from the Alexandria database"}, "ground_state": {"method": "r²SCAN", "program": "our DFT code", "energy_above_hull_meV_per_atom": 20, "magnetic_order": "none"}, "run_times": {"this_property": ["Our DFT code, r²SCAN single point with Bader charges (10 atoms, 384 k-points): 41 s on 4 vCPUs (AMD EPYC)."]}}